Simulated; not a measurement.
{"formula": "Co2ZnIn5", "space_group": "P4_2/m", "property": "magnetocrystalline anisotropy and orbital moments", "method": {"name": "r²SCAN with spin–orbit coupling, in the projected form, by second variation, summed by tetrahedra, without the spins' canting", "program": "dft", "known_error": "On 20 ferromagnetic metals in our tests, given their measured structures and orders, it had the measured easy direction for 16 and the anisotropy constant within a factor of two for 10, but another order can reverse its sign. r²SCAN has no unique form for spins that can tilt. On 60 random magnets with small cells, in the DFT code but with smearing, older PAW data and coarser k-meshes, the spin–orbit part in its multicollinear form, which we trust less, differed from the projected form's by a median of 21%, and had the other sign for 6."}, "notes": ["The anisotropy is for 0 K, and includes the dipolar energy. We haven't tested the orbital moments against measurements.", "The remaining notes are on the crystal's structure and ground state.", "r²SCAN can give a metal moments that are too large, or that the real one lacks, and can choose the wrong order."], "values": {"anisotropy_constant_MJ_per_m3": -0.19, "anisotropy_energy_meV_per_magnetic_atom": -0.094, "easy_plane_at_right_angles_to": "c", "direction_is_clear_of_the_k_point_error": true, "spin_magnetisation_T": 0.07, "orbital_moments_μB": {"spins along c": {"Co": 0.034}, "spins along a": {"Co": 0.039}}}, "structure": {"cell": {"a": 6.693, "c": 7}, "sites": [["Co", "4j", 0.1509, 0.3481, 0], ["Zn", "2a", 0, 0, 0], ["In", "2b", 0.5, 0.5, 0], ["In", "8k", 0.1459, 0.6728, 0.2396]], "relaxed_in": "r²SCAN", "starting_structure": "a calculated one from the Open Quantum Materials Database"}, "ground_state": {"method": "r²SCAN", "program": "dft", "energy_above_hull_meV_per_atom": 0, "magnetic_order": "ferromagnetic"}, "notes_on_the_results": {"notes": ["Spin–orbit coupling is added to the collinear state by second variation. In r²SCAN the spin moments within atomic spheres are Co 0.59 μB.", "The spins lie in the plane at right angles to c. Along c they cost 0.094 meV per magnetic atom more, so K = −0.192 MJ/m³, to within about 0.009 from the k-points and how they are summed.", "In meV per magnetic atom, the energy along a less that along c is made of −0.088 from spin–orbit coupling in second variation with smearing, −0.006 from removing the smearing and +0.000 from the dipolar fields between the atoms (without a sample's shape). Half the change in each element's spin–orbit energy is Co −0.031, Zn −0.004, In −0.051. That splits what two elements cause together equally between them, and would add up to the first part if second order were exact.", "Orbital moments are means over a site's atoms, projected on orthogonalised (Löwdin) atomic orbitals, in second variation, and positive where parallel to the atom's spin.", "The anisotropy field 2|K|/M would be 6.5 T, but no field, magnetic hardness or energy product is given as a value where μ₀M is under 0.2 T.", "The dipolar part is summed over the spin density of the run without spin–orbit coupling. It leaves out each atom's field on itself, taking an atom to be all the points that lie nearest to it.", "In its projected form, r²SCAN sees the spin density only along the direction that is being tested, so a tilt of the spins away from that direction has no exchange field. Symmetry lets the spins cant when they lie along some of these directions. The projected form leaves out the energy of that canting, which can exceed the whole anisotropy, and reverse its sign.", "The finest k-mesh has 1,024 points. The directions' energies are summed on it by tetrahedra, which have no smearing but converge more slowly with the k-mesh. The density, the spin and orbital moments and the elements' shares have a Gaussian smearing of 0.1 eV. The PAW data and the cutoff, of 561 eV, are the defaults of the DFT code."]}, "run_times": {"this_property": ["r²SCAN single point (16 atoms, 128 k-points, spin-polarised): 14 s on 8 vCPUs (Intel Xeon).", "NumPy and SciPy, dipolar sum over the spin density: 5 s on 8 vCPUs (Intel Xeon).", "r²SCAN single point with force-theorem magnetic anisotropy, continued from the converged state (16 atoms, 128 k-points, 1,024-point k-mesh for the non-self-consistent bands, spin-polarised): 2.2 min on 8 vCPUs (Intel Xeon).", "Together these used 20 vCPU-minutes."]}}